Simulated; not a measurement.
{"formula": "KAgCu2Te2", "space_group": "C2/m", "property": "Bader charges", "method": {"name": "r²SCAN+rVV10, with Bader's analysis of the density", "program": "our DFT code", "known_error": "In our tests on over 100 crystals, our DFT code's and VASP's mean charges of an element differed by 0.01 e in the median, and by about 0.3 e at most, in perchlorates, where our DFT code's match a calculation with all the electrons."}, "notes": ["Sites are numbered by element in the order of the structure's list, and are given only where an element's atoms differ by 0.05 e or more.", "A Bader charge is not an oxidation state: in a salt it's usually smaller, and in an alloy it also counts how the atoms share the space.", "Our own script averages the atoms' charges, and gives any maximum of the density on a bond between two like atoms of a non-metal or metalloid to those atoms.", "The values leave out spin–orbit coupling.", "The remaining notes are on the crystal's structure and ground state.", "r²SCAN+rVV10 puts Cu's and Ag's filled d levels too high, so such a compound's gap is typically 0.6 to 1.1 eV too narrow, and can close."], "structure": {"cell": {"a": 16.891, "b": 4.272, "c": 8.735, "beta": 113.29}, "sites": [["K", "4i", 0.1379, 0, 0.0656], ["Ag", "4i", 0.3099, 0, 0.5579], ["Cu", "4i", 0.0531, 0, 0.4171], ["Cu", "4i", 0.4202, 0, 0.4066], ["Te", "4i", 0.1893, 0, 0.7008], ["Te", "4i", 0.4878, 0, 0.7703]], "relaxed_in": "r²SCAN+rVV10", "starting_structure": "a calculated one, made by putting other elements into a structure from the Materials Project or the Crystallography Open Database and relaxing it with the learned potential PET-OMat"}, "values": {"mean_charges_e": {"K": 0.8, "Ag": 0.08, "Cu": 0.18, "Te": -0.62}, "charges_of_unlike_sites_e": {"Te1": -0.6, "Te2": -0.65}, "mean_basin_volumes_Å3": {"K": 22.0, "Ag": 20.5, "Cu": 13.6, "Te": 37.5}}, "ground_state": {"method": "r²SCAN+rVV10", "program": "our DFT code", "energy_above_hull_meV_per_atom": 15, "magnetic_order": "none"}, "run_times": {"this_property": ["Our DFT code, r²SCAN+rVV10 single point with Bader charges (12 atoms, 144 k-points): 24 s on 16 vCPUs (Intel Xeon)."]}}